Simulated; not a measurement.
{"formula": "ScIr2Ga4", "space_group": "R-3m", "property": "electric field gradients and quadrupole couplings", "method": {"name": "r²SCAN", "program": "dft", "known_error": "These runs use's own PAW data, which differ from the ground state's."}, "notes": ["The gradients are for atoms at rest. Vzz is the tensor's principal value of largest size. A coupling is the size of eQVzz/h, for the isotope's tabulated quadrupole moment Q (Stone, IAEA, INDC(NDS)-0833, 2021). A site's number counts its element's sites in the structure's order.", "Spin–orbit coupling is left out, which can move the gradients at and beside Ir. In our tests it moved some heavy elements' by next to nothing, and Bi's in Bi₂Se₃ by over half."], "caution": "Some of these results are doubtful; see the notes after them.", "values": {"sites": {"Sc": {"Vzz_1e21_V_per_m2": 0.31, "asymmetry": 0.0, "isotope": "45Sc", "quadrupole_coupling_size_MHz": 1.63, "highest_NQR_line_MHz": 0.35}, "Ir": {"Vzz_1e21_V_per_m2": 10.3, "asymmetry": 0.0, "Vzz_axis": "along c (towards a neighbouring Ga)", "isotope": "191Ir", "quadrupole_coupling_size_MHz": 204, "highest_NQR_line_MHz": 102}, "Ga1": {"Vzz_1e21_V_per_m2": -7.49, "asymmetry": 0.0, "isotope": "69Ga", "quadrupole_coupling_size_MHz": 31.0, "highest_NQR_line_MHz": 15.5}, "Ga2": {"Vzz_1e21_V_per_m2": 13.0, "asymmetry": 0.0, "isotope": "69Ga", "quadrupole_coupling_size_MHz": 53.9, "highest_NQR_line_MHz": 27.0}}}, "structure": {"cell": {"a": 4.316, "c": 20.858}, "sites": [["Sc", "3a", 0, 0, 0], ["Ir", "6c", 0, 0, 0.2549], ["Ga", "6c", 0, 0, 0.1343], ["Ga", "6c", 0, 0, 0.3932]], "relaxed_in": "r²SCAN", "starting_structure": "a guess, made by putting other elements into another crystal's structure, and relaxing or resizing it with learned potentials"}, "ground_state": {"method": "r²SCAN", "program": "dft", "energy_above_hull_meV_per_atom": 5, "magnetic_order": "none"}, "notes_on_the_results": {"notes": ["By Löwdin's projections in the DFT code, Ir's d orbitals hold 8.10 electrons, and dxy + dx²−y² − (dxz + dyz)/2 − dz² is +0.02, with z along the axis of Vzz. These counts move charge from anions to cations, so they compare only between sites with like neighbours, and to about 0.03 electron. A positive imbalance makes Vzz more positive, but uneven p orbitals, which aren't counted, often outweigh it.", "The gradient at Ir is less sure than the known error says.", "At Sc, Ga1 and Ga2, a coarser mesh of k-points may change the gradient by up to a quarter, or by 0.04 × 10²¹ V/m² where it is small."]}, "run_times": {"this_property": ["r²SCAN single point with electric field gradients (7 atoms, 4,000 k-points): 62 s on 4 vCPUs (Intel Xeon).", "r²SCAN single point with electric field gradients on a coarser k-mesh as a check (7 atoms, 1,728 k-points): 40 s on 4 vCPUs (Intel Xeon).", "r²SCAN single point (7 atoms, 864 k-points): 18 s on 4 vCPUs (AMD EPYC).", "Together these used 8.0 vCPU-minutes."]}}